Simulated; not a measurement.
{"formula": "SrCuScSe2S", "space_group": "Cmcm", "property": "lattice thermal conductivity", "of": {"temperature_K": 600}, "method": {"name": "the phonons' Boltzmann equation with three-phonon, four-phonon and isotope scattering, and wave-like tunnelling between branches, on forces from r²SCAN", "program": "The DFT code, phono3py 4.13 and FourPhonon 1.3, with our own scripts for the force constants", "known_error": "In our test of r²SCAN near 300 K on 7 crystals with such strongly damped phonons, it was typically a factor of 1.4 from the measured value, and mostly too low."}, "notes": ["The crystal is taken as perfectly ordered, and any mixing of its elements on one kind of site, as in a solid solution, would usually lower the conductivity, and greatly if their masses differ widely.", "The conductivity is a mean over directions, for the perfect lattice as it is at 0 K, whether or not that survives to this temperature.", "The force constants were fitted to the forces in 118 randomly displaced supercells, with Born charges found by perturbation theory with r²SCAN.", "The strongest bonds set the cubic forces' share, which says little of a loosely held atom.", "The carriers' medians are weighted by the heat that each mode carries, and that of the free path needn't be the product of the other two. These medians follow whichever modes still carry the heat, so more scattering can raise them.", "The carriers' speed along a direction is only its part that way, and the figures that name no direction are of the mean.", "Branches are counted from the lowest at each wavevector.", "The phonons' mesh has 750 wavevectors, and a listed mode's share of the heat is that of all its equivalent wavevectors together. The modes nearest Γ also stand for the longer waves that the mesh misses, so their shares, and those of the lowest frequencies, depend on the mesh. The four-phonon rates are sampled at random, so the lifetime and share of a mode that is scattered mostly that way can be far off.", "Tunnelling between branches is in the conductivity, and is left out of the shares of the heat and of the medians.", "Wavevectors q are in the reciprocal axes of the conventional cell.", "The remaining notes are on the crystal's structure and ground state.", "r²SCAN puts Cu's and Ag's filled d levels too high, so such a compound's gap is typically 0.6 to 1.1 eV too narrow, and can close."], "caution": "Some of these results are doubtful; see the notes after them.", "values": {"conductivity_W_per_m_K": 1.5, "conductivity_by_axis_W_per_m_K": {"a": 2.1, "b": 1.0, "c": 1.4}, "isotopically_pure_conductivity_W_per_m_K": 1.5, "conductivity_in_100_nm_grains_W_per_m_K": 1.3, "conductivity_by_axis_within_one_100_nm_grain_W_per_m_K": {"a": 1.8, "b": 0.8, "c": 1.3}, "frequency_below_which_heat_is_carried_in_100_nm_grains_cm-1": {"50%": 61, "90%": 171}, "percent_of_heat_by_the_lowest_three_branches_in_100_nm_grains": 59, "lattice_thermal_diffusivity_mm2_per_s": 0.8, "isochoric_heat_capacity_MJ_per_m3_K": 1.89, "heat_carriers": {"median_free_path_nm": 9.8, "median_speed_km_per_s": 2.3, "median_lifetime_ps": 4.0, "percent_of_heat_capacity_that_carries_half_the_heat": 1.3}, "heat_carriers_along_the_best_direction": {"median_speed_km_per_s": 1.9, "median_lifetime_ps": 3.2, "percent_of_heat_capacity_that_carries_half_the_heat": 1.3}, "heat_carriers_along_the_worst_direction": {"median_speed_km_per_s": 1.9, "median_lifetime_ps": 6.6, "percent_of_heat_capacity_that_carries_half_the_heat": 0.25}, "frequency_below_which_heat_is_carried_cm-1": {"50%": 54, "90%": 155}, "percent_of_heat_by_frequency_cm-1": {"0 to 25": 13, "25 to 50": 33, "50 to 75": 23, "75 to 100": 8, "100 to 125": 5, "125 to 150": 6, "150 to 175": 3, "175 to 200": 2, "200 to 225": 3, "over 225": 3}, "percent_of_heat_by_branch": {"1": 19, "2": 21, "3": 25, "4": 4, "5": 4, "6": 1, "7 to 36": 26}, "modes_that_carry_the_most_heat": [{"branch": 3, "at": "q = (0, 1/5, 0)", "equivalent_wavevectors": 2, "frequency_cm-1": 22, "speed_km_per_s": 4.4, "lifetime_ps": 32, "percent_of_heat": 3.1}, {"branch": 3, "at": "q = (1/15, 0, 0)", "equivalent_wavevectors": 2, "frequency_cm-1": 29, "speed_km_per_s": 5.0, "lifetime_ps": 20, "percent_of_heat": 3.1}, {"branch": 2, "at": "q = (1/15, 1/5, 0)", "equivalent_wavevectors": 4, "frequency_cm-1": 21, "speed_km_per_s": 2.7, "lifetime_ps": 34, "percent_of_heat": 2.4}, {"branch": 3, "at": "q = (1/15, 1/5, 1/5)", "equivalent_wavevectors": 8, "frequency_cm-1": 46, "speed_km_per_s": 4.2, "lifetime_ps": 5.6, "percent_of_heat": 2.0}, {"branch": 3, "at": "q = (1/15, 0, 1/5)", "equivalent_wavevectors": 4, "frequency_cm-1": 41, "speed_km_per_s": 4.4, "lifetime_ps": 8.2, "percent_of_heat": 1.8}, {"branch": 3, "at": "q = (1/15, 1/5, 0)", "equivalent_wavevectors": 4, "frequency_cm-1": 37, "speed_km_per_s": 4.8, "lifetime_ps": 6.9, "percent_of_heat": 1.6}, {"branch": 3, "at": "q = (0, 0, 1/5)", "equivalent_wavevectors": 2, "frequency_cm-1": 33, "speed_km_per_s": 4.5, "lifetime_ps": 10.0, "percent_of_heat": 1.5}, {"branch": 1, "at": "q = (1/15, 1/5, 1/5)", "equivalent_wavevectors": 8, "frequency_cm-1": 26, "speed_km_per_s": 2.5, "lifetime_ps": 12, "percent_of_heat": 1.4}], "heat_capacity_weighted_anharmonic_linewidth_percent_of_frequency": 5.8, "cubic_forces_at_classical_thermal_displacements_percent_of_harmonic": 28, "four_phonon_percent_of_heat_carrying_phonons_scattering": 18, "tunnelling_percent_of_conductivity": 16}, "structure": {"cell": {"a": 3.935, "b": 13.292, "c": 9.914}, "sites": [["Sr", "4c", 0, 0.2606, 0.25], ["Cu", "4c", 0, 0.5253, 0.25], ["Sc", "4a", 0, 0, 0], ["Se", "8f", 0, 0.3635, 0.5564], ["S", "4c", 0, 0.9319, 0.25]], "relaxed_in": "r²SCAN", "starting_structure": "a calculated one from the Open Quantum Materials Database"}, "ground_state": {"method": "r²SCAN", "program": "dft", "energy_above_hull_meV_per_atom": 0, "magnetic_order": "none"}, "notes_on_the_results": {"notes": ["The conductivity would be 21% higher without four-phonon scattering, and unchanged in the relaxation-time approximation.", "Our own correction for the longest sound waves, which phono3py's mesh samples poorly, gives 9% of the conductivity.", "The grains' walls are taken to scatter every phonon. The conductivity in grains includes 0.24 W/(m K) of tunnelling, which was calculated again with the walls' scattering added to the modes' widths. The values by axis within one grain include tunnelling.", "Tunnelling isn't calculated again for the mean values without four-phonon scattering and with one isotope of each element, but is held at 0.24 W/(m K).", "By the fitted force constants, the lowest optical mode at Γ is 71 cm⁻¹, moving the atoms mostly along a, with 50% of its kinetic energy on Cu, 36% on Sr and 11% on S; and the lowest mode of the waves that double the cell, at q = (0, 0, 1/2), is 40 cm⁻¹, moving the atoms mostly along b, with 41% of its kinetic energy on Se, 27% on Sr and 15% on Cu. A mode can be low because its atoms are heavy, so these shares needn't show which atom is held most loosely.", "At 600 K its phonons are strongly damped. Heat then also shifts their frequencies, which is left out, and can change the value by a third or more.", "A separate calculation of its harmonic spectrum, by frozen waves, found no imaginary mode at its own wavevectors."]}, "run_times": {"this_property": ["Drawing of randomly displaced supercells: 2 s on 4 vCPUs (Intel Xeon).", "r²SCAN single point, 104 runs: from 13 s (36 atoms, 10 k-points) to 71 s (60 atoms, 24 k-points) on 16 vCPUs (AMD EPYC), summing to 39 min.", "r²SCAN single point, 18 runs: from 17 s (36 atoms, 2×2×2 k-mesh) to 41 s (48 atoms, 5 k-points) on 4 vCPUs (AMD EPYC), summing to 9.6 min.", "r²SCAN DFPT permittivity and Born charges with their ground state (12 atoms, 96 k-points, further k-points of its own for the field's response): 36 s on 16 vCPUs (AMD EPYC).", "phono3py and FourPhonon, phonon Boltzmann transport with three-phonon scattering and randomly sampled four-phonon processes, after a fit of force constants to given forces (12 atoms, 750 three-phonon q-points): 3.7 min on 16 vCPUs (Intel Xeon).", "Together these used 12 vCPU-hours."]}}